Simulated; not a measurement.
{"formula": "MgAl2TeO6", "space_group": "C2/c", "property": "lattice thermal conductivity", "of": {"temperature_K": 600}, "method": {"name": "the phonons' Boltzmann equation with three-phonon, four-phonon and isotope scattering, and wave-like tunnelling between branches, on forces from r²SCAN", "program": "The DFT code, phono3py 4.13 and FourPhonon 1.3, with our own scripts for the force constants", "known_error": "In our test of r²SCAN near 300 K on 44 crystals that are bonded in three dimensions, it lay typically 13% above single crystals' measured values and 50% above polycrystals', and one in ten was off by a factor of 2."}, "notes": ["The crystal is taken as perfectly ordered, and any mixing of its elements on one kind of site, as in a solid solution, would usually lower the conductivity, and greatly if their masses differ widely.", "The conductivity is a mean over directions, for the perfect lattice as it is at 0 K, whether or not that survives to this temperature.", "The force constants were fitted to the forces in 70 randomly displaced supercells, with Born charges found by perturbation theory with r²SCAN.", "The strongest bonds set the cubic forces' share, which says little of a loosely held atom.", "The carriers' medians are weighted by the heat that each mode carries, and that of the free path needn't be the product of the other two. These medians follow whichever modes still carry the heat, so more scattering can raise them.", "Branches are counted from the lowest at each wavevector.", "The phonons' mesh has 350 wavevectors, and a listed mode's share of the heat is that of all its equivalent wavevectors together. The modes nearest Γ also stand for the longer waves that the mesh misses, so their shares, and those of the lowest frequencies, depend on the mesh.", "Tunnelling between branches is in the conductivity, and is left out of the shares of the heat and of the medians.", "An element's sites are numbered in the order in which the structure lists them.", "Wavevectors q are in the reciprocal axes of the conventional cell.", "The values leave out spin–orbit coupling.", "The remaining notes are on the crystal's structure and ground state.", "The gap in r²SCAN is typically 20 to 30% too narrow, by our tests."], "values": {"conductivity_W_per_m_K": 4.8, "conductivity_by_axis_W_per_m_K": {"a": 4.6, "b": 3.8, "c": 5.7}, "principal_conductivities_W_per_m_K": [3.8, 4.6, 5.9], "isotopically_pure_conductivity_W_per_m_K": 4.8, "conductivity_in_100_nm_grains_W_per_m_K": 3.6, "conductivity_by_axis_within_one_100_nm_grain_W_per_m_K": {"a": 3.3, "b": 2.8, "c": 4.7}, "frequency_below_which_heat_is_carried_in_100_nm_grains_cm-1": {"50%": 84, "90%": 341}, "percent_of_heat_by_the_lowest_three_branches_in_100_nm_grains": 65, "lattice_thermal_diffusivity_mm2_per_s": 1.5, "isochoric_heat_capacity_MJ_per_m3_K": 3.24, "heat_carriers": {"median_free_path_nm": 24, "median_speed_km_per_s": 3.4, "median_lifetime_ps": 6.2, "percent_of_heat_capacity_that_carries_half_the_heat": 0.57}, "frequency_below_which_heat_is_carried_cm-1": {"50%": 69, "90%": 269}, "percent_of_heat_by_frequency_cm-1": {"0 to 50": 34, "50 to 100": 36, "100 to 150": 10, "150 to 200": 6, "200 to 250": 3, "250 to 300": 3, "300 to 350": 2, "350 to 400": 1, "400 to 450": 1, "over 450": 5}, "percent_of_heat_by_branch": {"1": 30, "2": 28, "3": 17, "4": 2, "5": 2, "6": 1, "7 to 60": 20}, "modes_that_carry_the_most_heat": [{"branch": 2, "at": "q = (1/5, 0, 0)", "equivalent_wavevectors": 2, "frequency_cm-1": 29, "speed_km_per_s": 4.3, "lifetime_ps": 50, "percent_of_heat": 3.5}, {"branch": 3, "at": "q = (1/5, 0, 0)", "equivalent_wavevectors": 2, "frequency_cm-1": 43, "speed_km_per_s": 6.1, "lifetime_ps": 22, "percent_of_heat": 3.1}, {"branch": 2, "at": "q = (0, 1/5, 0)", "equivalent_wavevectors": 2, "frequency_cm-1": 34, "speed_km_per_s": 4.3, "lifetime_ps": 35, "percent_of_heat": 3.0}, {"branch": 1, "at": "q = (1/5, 0, 0)", "equivalent_wavevectors": 2, "frequency_cm-1": 26, "speed_km_per_s": 3.8, "lifetime_ps": 54, "percent_of_heat": 2.9}, {"branch": 3, "at": "q = (0, 1/5, 0)", "equivalent_wavevectors": 2, "frequency_cm-1": 46, "speed_km_per_s": 5.8, "lifetime_ps": 17, "percent_of_heat": 2.7}, {"branch": 2, "at": "q = (0, 0, 1/7)", "equivalent_wavevectors": 2, "frequency_cm-1": 38, "speed_km_per_s": 4.2, "lifetime_ps": 29, "percent_of_heat": 2.7}, {"branch": 1, "at": "q = (1/5, 1/5, 0)", "equivalent_wavevectors": 4, "frequency_cm-1": 30, "speed_km_per_s": 3.0, "lifetime_ps": 36, "percent_of_heat": 2.5}, {"branch": 3, "at": "q = (1/5, 1/5, 0)", "equivalent_wavevectors": 4, "frequency_cm-1": 67, "speed_km_per_s": 5.9, "lifetime_ps": 9.4, "percent_of_heat": 2.5}], "heat_capacity_weighted_anharmonic_linewidth_percent_of_frequency": 3.1, "cubic_forces_at_classical_thermal_displacements_percent_of_harmonic": 20, "four_phonon_percent_of_heat_carrying_phonons_scattering": 8, "tunnelling_percent_of_conductivity": 15}, "structure": {"cell": {"a": 10.083, "b": 8.618, "c": 5.475, "beta": 104.35}, "sites": [["Mg", "4e", 0, 0.0938, 0.25], ["Al", "8f", 0.2089, 0.405, 0.2597], ["Te", "4e", 0, 0.7186, 0.25], ["O", "8f", 0.1047, 0.1087, 0.6469], ["O", "8f", 0.1198, 0.2398, 0.1125], ["O", "8f", 0.1653, 0.4454, 0.54]], "relaxed_in": "r²SCAN", "starting_structure": "a calculated one from the Alexandria database"}, "ground_state": {"method": "r²SCAN", "program": "dft", "energy_above_hull_meV_per_atom": 72, "magnetic_order": "none"}, "notes_on_the_results": {"notes": ["The direction of the lowest principal value lies along b.", "The conductivity would be 8% higher without four-phonon scattering, and unchanged in the relaxation-time approximation.", "Our own correction for the longest sound waves, which phono3py's mesh samples poorly, gives 13% of the conductivity.", "The grains' walls are taken to scatter every phonon. The conductivity in grains includes 0.72 W/(m K) of tunnelling, which was calculated again with the walls' scattering added to the modes' widths. The values by axis within one grain include tunnelling.", "Tunnelling isn't calculated again for the mean values without four-phonon scattering and with one isotope of each element, but is held at 0.72 W/(m K).", "By the fitted force constants, the lowest optical mode at Γ is 103 cm⁻¹, with 36% of its kinetic energy on Te, 34% on O (15% on O3 and 10% on O2) and 22% on Al; and the lowest mode of the waves that double the cell, at q = (1/2, 1/2, 0), is 65 cm⁻¹, with 44% of its kinetic energy on Te, 29% on O (12% on O1) and 18% on Al. A mode can be low because its atoms are heavy, so these shares needn't show which atom is held most loosely.", "A separate calculation of its harmonic spectrum, by frozen waves, found no imaginary mode at its own wavevectors."]}, "run_times": {"this_property": ["Drawing of randomly displaced supercells: 3 s on 4 vCPUs (Intel Xeon).", "r²SCAN single point, 14 runs: from 11 s (60 atoms, 4 k-points) to 20 s (100 atoms, 2 k-points) on 4 vCPUs (AMD EPYC), summing to 3.6 min.", "r²SCAN single point, 60 runs: from 7 s (60 atoms, 2×2×2 k-mesh) to 27 s (100 atoms, 4 k-points) on 16 vCPUs (AMD EPYC), summing to 11 min.", "r²SCAN DFPT permittivity and Born charges with their ground state (20 atoms, 48 k-points, further k-points of its own for the field's response): 11 s on 16 vCPUs (AMD EPYC).", "phono3py and FourPhonon, phonon Boltzmann transport with three-phonon scattering and randomly sampled four-phonon processes, after a fit of force constants to given forces (20 atoms, 350 three-phonon q-points): 5.5 min on 16 vCPUs (AMD EPYC).", "Together these used 4.6 vCPU-hours."]}}